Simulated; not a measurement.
{"formula": "C16H19ClFN", "space_group": "P-1", "property": "orbital make-up of the electronic states", "method": {"name": "r²SCAN+rVV10, with Löwdin's projections of the states", "program": "our DFT code", "known_error": "In our tests on 61 crystals, our DFT code and VASP agreed within 0.05 eV on a centre and 1 point on a share nine times in ten, but another choice of orbitals often changes a share by 10 to 60% of itself, and typically moves a centre by 0.1 eV, or by 0.3 for an early metal's d and 0.7 for a metal's p."}, "notes": ["Our DFT code projects the states on free atoms' orbitals, made orthogonal by Löwdin's method, and our own script averages over energy, so counts and shares are approximate.", "A shell's centre is the mean energy of the middle 80% of its filled states, over all its element's atoms, and its marks are the means around their 10% and 90% points. Its count includes its share of the bonds, so a formally empty shell has one too.", "Energies are from the valence-band top, and states are counted down to −12 eV. A shell may have gaps between its marks, so its centre is a mean and needn't be a level. Weight in a distant band can pull a mark far out, and the centre too.", "The shares of the highest filled and the lowest empty state are means over any states that are degenerate with them. Those within 0.3 eV can differ, since a flatter band nearby can outweigh that state.", "The rest of the states lies in shells that aren't named, such as most elements' outer s, or in no orbital, as between the atoms.", "The remaining notes are on the crystal's structure and ground state.", "In a crystal of molecules, the gap in r²SCAN+rVV10 was typically 35 to 45% narrower than by G₀W₀ in our tests."], "caution": "Some of these results are doubtful; see the notes after them.", "structure": {"cell": {"a": 6.679, "b": 9.887, "c": 11.835, "alpha": 111.94, "beta": 90.13, "gamma": 104.13}, "sites": [["C", "2i", 0.0131, 0.1487, 0.3885], ["C", "2i", 0.0419, 0.0739, 0.2668], ["C", "2i", 0.0818, 0.332, 0.9536], ["C", "2i", 0.1073, 0.2596, 0.0312], ["C", "2i", 0.1105, 0.232, 0.6135], ["C", "2i", 0.147, 0.1563, 0.4827], ["C", "2i", 0.2059, 0.0072, 0.239], ["C", "2i", 0.2124, 0.4547, 0.8085], ["C", "2i", 0.2367, 0.4908, 0.6125], ["C", "2i", 0.2366, 0.3623, 0.881], ["C", "2i", 0.2856, 0.2116, 0.0331], ["C", "2i", 0.31, 0.0879, 0.4536], ["C", "2i", 0.34, 0.014, 0.3321], ["C", "2i", 0.3854, 0.6455, 0.6681], ["C", "2i", 0.4166, 0.315, 0.8841], ["C", "2i", 0.4383, 0.2377, 0.9583], ["H", "2i", 0.0469, 0.7547, 0.3789], ["H", "2i", 0.0594, 0.6334, 0.0506], ["H", "2i", -0.0114, 0.2415, 0.0904], ["H", "2i", 0.0647, 0.9335, 0.8057], ["H", "2i", 0.1148, 0.7993, 0.5886], ["H", "2i", 0.0556, 0.4695, 0.8074], ["H", "2i", 0.0757, 0.4972, 0.6103], ["H", "2i", 0.1369, 0.1676, 0.6667], ["H", "2i", 0.2275, 0.9485, 0.1442], ["H", "2i", 0.2719, 0.4369, 0.5188], ["H", "2i", 0.3074, 0.1557, 0.0935], ["H", "2i", 0.3229, 0.5658, 0.8484], ["H", "2i", 0.4034, 0.6943, 0.5987], ["H", "2i", 0.415, 0.0951, 0.5269], ["H", "2i", 0.4095, 0.382, 0.6732], ["H", "2i", 0.4674, 0.9615, 0.3095], ["H", "2i", 0.4224, 0.7997, 0.0398], ["H", "2i", 0.4601, 0.6604, 0.1709], ["H", "2i", 0.4632, 0.3572, 0.299], ["N", "2i", 0.2534, 0.3886, 0.6771], ["Cl", "2i", 0.2938, 0.5946, 0.3499], ["F", "2i", 0.3065, 0.7426, 0.7679]], "relaxed_in": "r²SCAN+rVV10", "starting_structure": "a measured one from the Crystallography Open Database"}, "values": {"filled_shells": {"C 2p": {"electrons_per_atom": 2.9, "centre_eV": -4.42, "lower_mark_eV": -8.8, "upper_mark_eV": -0.7}, "H 1s": {"electrons_per_atom": 0.7, "centre_eV": -5.27, "lower_mark_eV": -9.6, "upper_mark_eV": -2.6}, "N 2p": {"electrons_per_atom": 3.2, "centre_eV": -6.78, "lower_mark_eV": -10.4, "upper_mark_eV": -2.7}, "Cl 3p": {"electrons_per_atom": 5.7, "centre_eV": -0.27, "lower_mark_eV": -1.2, "upper_mark_eV": -0.1}, "F 2p": {"electrons_per_atom": 5.4, "centre_eV": -4.55, "lower_mark_eV": -7.6, "upper_mark_eV": -2.4}}, "shares_within_0.3_eV_of_the_valence_band_top_percent": {"Cl 3p": 75, "C 2p": 20, "N 2p": 2, "H 1s": 1, "the rest": 1}, "shares_within_0.3_eV_of_the_conduction_band_bottom_percent": {"C 2p": 88, "H 1s": 3, "N 2p": 1, "the rest": 8}, "shares_of_the_highest_filled_state_percent": {"Cl 3p": 69, "C 2p": 20, "N 2p": 7, "H 1s": 2, "the rest": 2}, "shares_of_the_lowest_empty_state_percent": {"C 2p": 88, "H 1s": 2, "N 2p": 1, "the rest": 8}}, "ground_state": {"method": "r²SCAN+rVV10", "program": "our DFT code", "energy_above_hull_meV_per_atom": 161, "magnetic_order": "none"}, "notes_on_the_results": {"notes": ["What a shell has below the lowest energy that is counted, as in the 2s bands of N, O and F, is left out, so its count can be short. That limit may run through a band here, so the marks and centres of N 2p may depend on it.", "The remaining notes are on the crystal's structure and ground state.", "Its volume ends 8% smaller than in the measured structure from which it began. The calculation leaves out thermal and zero-point expansion."]}, "run_times": {"this_property": ["Our DFT code, r²SCAN+rVV10 single point with density of states (76 atoms, 36 k-points, 315-point k-mesh for the density of states): 5.1 min on 16 vCPUs (Intel Xeon)."]}}